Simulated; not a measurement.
{"formula": "Ca4MgSi2N6", "space_group": "Fddd", "property": "Seebeck coefficient against doping and temperature", "of": {"carriers": "holes"}, "method": {"name": "Boltzmann equation at a constant relaxation time, on r²SCAN's bands with spin–orbit coupling", "program": "The DFT code and BoltzTraP2 26.3.1", "known_error": "In our only tests with gaps over 1 eV in r²SCAN, on three oxides and TiCoSb, whose gaps reach 2.2 eV, it fell short of all 14 measured coefficients, typically by a third. Our checks add no k-points between the lines that a note describes, so a value can occasionally be off by several times what they show, above all where many bands cross near an edge, as in a supercell."}, "notes": ["Each mass is that of one parabolic band with as many holes and the same conductivity or Seebeck coefficient.", "While one sign of carrier conducts, the coefficient depends on how the relaxation time changes with energy, and not on its length. The second set of values has scattering in proportion to the density of states, which in doped crystals missed measurements by more, nearly always falling short, and sometimes had the wrong sign.", "The highest power factor is sought among the dopings of 10¹⁷ to 10²¹ per cm³ that give the coefficient the carriers' own sign, and leave the Fermi level within 0.5 eV of the gap.", "Doping only moves the Fermi level in the static crystal's bands, which is crude at 10²¹ per cm³. Phonon drag and polarons are left out, and whether the crystal can be so doped or so heated isn't calculated.", "The remaining notes are on the crystal's structure and ground state.", "The gap in r²SCAN is typically 20 to 30% too narrow, by our tests."], "caution": "Some of these results are doubtful; see the notes after them.", "structure": {"origin_choice": 2, "cell": {"a": 7.559, "b": 9.624, "c": 19.273}, "sites": [["Ca", "16g", 0.125, 0.125, 0.2876], ["Ca", "16g", 0.125, 0.125, 0.4729], ["Mg", "8a", 0.125, 0.125, 0.125], ["Si", "16e", 0.4682, 0.125, 0.125], ["N", "16f", 0.125, 0.4852, 0.125], ["N", "32h", 0.0884, 0.371, 0.4481]], "relaxed_in": "r²SCAN", "starting_structure": "a guess, made by putting other elements into another crystal's structure, and relaxing or resizing it with learned potentials"}, "values": {"net_doping_per_cm3": [1e+18, 1e+19, 1e+20, 1e+21], "seebeck_coefficient_microvolt_per_K": {"300 K": [671, 473, 276, 83], "600 K": [727, 529, 330, 133], "900 K": [762, 564, 366, 169]}, "seebeck_coefficient_with_scattering_by_density_of_states_microvolt_per_K": {"300 K": [652, 454, 262, 91], "600 K": [715, 517, 319, 115], "900 K": [740, 541, 342, 139]}, "seebeck_coefficient_by_axis_microvolt_per_K": {"a": {"300 K": [676, 478, 281, 84], "600 K": [726, 528, 329, 128], "900 K": [757, 559, 360, 162]}, "b": {"300 K": [625, 427, 230, null], "600 K": [748, 550, 356, null], "900 K": [828, 630, 433, 249]}, "c": {"300 K": [635, 437, 241, 77], "600 K": [732, 534, 338, 168], "900 K": [792, 594, 396, 210]}}, "conductivity_over_relaxation_time_1e18_per_ohm_m_s": {"300 K": [0.018, 0.18, 1.7, 16], "600 K": [0.015, 0.15, 1.5, 14], "900 K": [0.013, 0.13, 1.3, 12]}, "conductivity_over_relaxation_time_by_axis_1e18_per_ohm_m_s": {"a": {"300 K": [0.046, 0.46, 4.6, 43], "600 K": [0.041, 0.41, 4.1, 38], "900 K": [0.035, 0.35, 3.5, 31]}, "b": {"300 K": [0.0013, 0.013, 0.12, null], "600 K": [0.00094, 0.0094, 0.092, null], "900 K": [0.001, 0.01, 0.1, 1.1]}, "c": {"300 K": [0.0055, 0.055, 0.52, 3.3], "600 K": [0.0041, 0.041, 0.41, 3.7], "900 K": [0.0039, 0.039, 0.39, 3.8]}}, "fermi_level_below_the_valence_band_top_eV": {"300 K": [-0.14, -0.08, -0.02, 0.08], "600 K": [-0.33, -0.21, -0.09, 0.06], "900 K": [-0.54, -0.36, -0.18, 0.03]}, "conductivity_mass_in_electron_masses": {"300 K": [1.6, 1.6, 1.6, 1.8], "600 K": [1.8, 1.8, 1.8, 2.0], "900 K": [2.1, 2.1, 2.1, 2.3]}, "seebeck_mass_in_electron_masses": {"300 K": [4.0, 4.0, 3.9, 2.9], "600 K": [3.1, 3.0, 3.0, 2.6], "900 K": [2.7, 2.7, 2.6, 2.4]}, "highest_power_factor_over_relaxation_time_1e10_W_per_m_K2_s": {"300 K": 17, "600 K": 27, "900 K": 35}, "doping_at_that_power_factor_per_cm3": {"300 K": 3e+20, "600 K": 6e+20, "900 K": 9e+20}, "seebeck_coefficient_at_that_power_factor_microvolt_per_K": {"300 K": 173, "600 K": 181, "900 K": 182}, "gap_of_these_bands_eV": 3.05}, "ground_state": {"method": "r²SCAN", "program": "dft", "energy_above_hull_meV_per_atom": 0, "magnetic_order": "none"}, "notes_on_the_results": {"notes": ["The bands have a gap of 3.05 eV, against a gap of 3.05 eV without spin–orbit coupling.", "Within 0.3 eV of their top, the valence bands have maxima at a point near k = (0.47, 0, 0) (2 valleys) and at a point near k = (0.47, 0, 1) (2 valleys, 0.11 eV lower). Here k is in the reciprocal axes of the conventional cell. Valleys with a barrier of under 15 meV between them count as one. Where two bands cross, the interpolation can make the crossing look like a valley.", "The sums count the calculated bands' states within 1.2 eV of the band edges, with BoltzTraP2's limit on the Fermi function's argument (fd._FD_XMAX) set to 60. For the second set, our script finds the mean squared velocity at each energy in bins of 0.005 meV, on up to eight randomly shifted k-meshes.", "BoltzTraP2 interpolated the bands from 770 k-points that symmetry leaves distinct, and misses further points near the edges by about 2 meV. The crystal's lattice planes lie up to 9.6 Å apart, so each k-point near a band edge was put on a line of 16 across the zone, at right angles to those planes. As a check, the sums were repeated with lines of half as many, and with a Fourier series that is smoother from one line to the next, each time with other random shifts. That changes the given tables of Seebeck coefficients and conductivities by 5% or less, with a coefficient's size taken as at least 86 μV/K and at most 500. Any that it changes by over 5%, or doesn't give, is null, as is an axis's coefficient wherever its conductivity is. So is any mass or power factor that rests on one, or itself changes by over 10%, or whose best doping isn't settled.", "The values without an axis are for grains of all orientations side by side. It can conduct under 5% as well along b as it does at best, so the coefficient there is of little use."]}, "run_times": {"this_property": ["r²SCAN+SOC single point with band energies, 3 runs (26 atoms, 32 k-points): from 24 s (bands at 27 k-points) to 3.3 min (bands at 135 k-points) on 16 vCPUs, summing to 5.0 min.", "r²SCAN+SOC single point with band energies, 3 runs (26 atoms, 32 k-points): from 5.5 min (bands at 205 k-points) to 8.9 min (bands at 206 k-points) on 16 vCPUs (Intel Xeon), summing to 22 min.", "BoltzTraP2, band interpolation and Boltzmann transport, 3 runs (26 atoms, 17 bands): from 31 s (770 irreducible k-points) to 35 s (412 irreducible k-points) on 4 vCPUs (AMD EPYC), summing to 1.7 min.", "BoltzTraP2, band interpolation and search for valleys (26 atoms, 17 bands, 160 irreducible k-points): 3 s on 4 vCPUs (AMD EPYC).", "Together these used 7.4 vCPU-hours."]}}